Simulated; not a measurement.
{"formula": "Na3Ti2VO6", "space_group": "P-1", "property": "band gap", "method": {"name": "HSE06, without phonons or spin–orbit coupling", "program": "dft", "known_error": "In our tests on seven magnetic oxides of Ti or V, HSE06's gap was 0.9 to 2.2 eV wider than the measured one."}, "notes": ["Whether the gap is direct is judged in the zone of the magnetic cell, which is twice as large as the crystal's primitive cell and folds its bands.", "HSE06 can hold up moments and open a false gap in a compound that is really a metal, as many with one d electron or a mixed valence are.", "The remaining notes are on the crystal's structure and ground state.", "r²SCAN+U can choose the wrong magnetic order, or give one to a crystal that really has none.", "With a U, an order of the d orbitals can distort a crystal far more than it really does."], "caution": "The crystal's structure or ground state is in some doubt; see the notes after the results.", "structure": {"cell": {"a": 6.116, "b": 6.424, "c": 7.066, "alpha": 72.53, "beta": 77.51, "gamma": 89.98}, "sites": [["Na", "2i", 0.0818, 0.3288, 0.1726], ["Na", "2i", 0.2527, 0.9999, 0.4991], ["Na", "2i", 0.4173, 0.6652, 0.8264], ["Ti", "2i", 0.0788, 0.8216, 0.1754], ["Ti", "2i", 0.4168, 0.1714, 0.8269], ["V", "2i", 0.242, 0.5007, 0.4986], ["O", "2i", 0.0077, 0.7458, 0.4677], ["O", "2i", 0.1506, 0.9446, 0.8585], ["O", "2i", 0.1564, 0.3878, 0.8226], ["O", "2i", 0.319, 0.615, 0.1739], ["O", "2i", 0.3306, 0.0539, 0.1401], ["O", "2i", 0.4923, 0.2668, 0.53]], "relaxed_in": "r²SCAN+U (U = 1.4 eV on Ti and 1 eV on V)", "starting_structure": "a calculated one from the Alexandria database"}, "values": {"band_gap_eV": 1.79, "gap_type": "indirect, but nearly direct", "least_direct_gap_eV": 1.81, "sizes_of_the_largest_moments_within_atomic_spheres_μB": {"V": 2.09, "Ti": 0.65}}, "ground_state": {"method": "r²SCAN+U", "program": "dft", "energy_above_hull_meV_per_atom": 0, "band_gap_eV": 1.05, "magnetic_order": "antiferromagnetic", "kind_of_order_is_decided_in_this_method": false}, "notes_on_the_results": {"notes": ["The remaining notes are on the crystal's structure and ground state.", "The crystal's relaxation began in space group C2/m with 12 atoms in the primitive cell, and didn't keep that symmetry.", "The lowest calculated mixture of competing phases rests on the fitted energy of V, with which that metal's compounds are usually off by 0.1 eV for each of its atoms, and seldom by over 0.3. Alloys and other metal-rich compounds of V are left out in r²SCAN+U, and one of them might lower the mixture.", "Against the structure on which the magnetic orders were first compared, the lowest one's relaxation shifts atoms by up to 0.08 Å."]}, "run_times": {"this_property": ["HSE06 single point with band energies (48 atoms, 18 k-points, bands at 10 k-points, spin-polarised): 3.2 min on 32 vCPUs (Intel Xeon)."]}}